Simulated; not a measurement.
{"material": "amorphous Si₄₉Al₂₆Ba₂₅ oxide", "nominal_atomic_percent": {"Al": 9.92, "Ba": 9.54, "O": 61.83, "Si": 18.7}, "how_its_cells_were_made": "The learned potential PET-MAD-S 1.6 cooled 6 melts of about 101 atoms (starting temperature 4000 to 4300 K) at 88 to 96 K/ps, with its pressure corrected to DFT's, to 45% of their starting temperature, and then to 300 K in a few ps. VASP, in r²SCAN+rVV10 without spin, then relaxed each glass's atoms and volume at 0 K. Springs kept the hot anions from pairing. So fast a quench leaves more disorder than a real glass has, and the composition may really crystallise or unmix.", "cells": 6, "density": {"method": "The volume that VASP's r²SCAN+rVV10 gave after the learned potential's quench.", "known_error": "It was 4% from the measured density (root mean square) in 45 oxide glasses and dense films.", "g_per_cm3": 3.45}, "thermal_conductivity": {"method": "Calculated by the harmonic theory of Allen and Feldman, in r²SCAN+rVV10 without spin, by our plane-wave PAW DFT code. That relaxed each cell's atoms again at its volume, to 0.003 eV/Å, and found its force constants by perturbation theory, at 500 eV and Γ. They were interpolated to 4×4×4 wavevectors, with the long-ranged forces of the Born charges. A mode's diffusivity sums its couplings to the others by the heat flux, and we gave that sum's delta function a Gaussian's standard deviation of 1.3 meV, which is four spacings of the lower half of the modes. The modes have Bose–Einstein statistics, and the structure is frozen at every temperature. Anharmonicity, the long free paths of sound waves, any electrons' heat and a film's interfaces are left out.", "known_error": "It usually reads low, and it failed its check on films. For about 55 bulk oxide glasses at room temperature, it gave a median 0.8 of the measured value, and 0.65 to 1.1 for eight in ten. About a quarter of those were measured as diffusivities, which we multiplied by our own heat capacities. For 19 oxide and nitride films the median was 0.8 too, but that range was 0.5 to 1.6, and it predicted the changes between one laboratory's films no better than assuming none. In–Zn and In–Ga–Zn oxides read 0.45 to 0.75, and no oxide of Hf or Zr could be checked. Other temperatures are nearly unchecked, and the cold values can be much lower still, as Si₃N₄'s was at 100 K.", "numerical_tests": "In tests on three to fourteen oxide cells each, other k-points, a higher cutoff or HSE06 moved the value at 300 K by under 2%. Twice the atoms moved Al₂O₃'s by 2%, and SiO₂'s by −1 ± 8%. VASP's force constants, with our own sum, agreed within 3% in two cells.", "cautions": ["Some of these results are doubtful; see the notes after them."], "at_300_k_w_per_m_k": 0.661, "its_standard_error_over_the_cells": 0.01, "by_cell_at_300_k_w_per_m_k": {"1": 0.698, "2": 0.613, "3": 0.661, "4": 0.656, "5": 0.678, "6": 0.656}, "thermal_diffusivity_at_300_k_mm2_per_s": 0.361, "by_temperature_w_per_m_k": {"100 K": 0.345, "150 K": 0.467, "200 K": 0.552, "250 K": 0.614, "300 K": 0.661, "400 K": 0.724, "500 K": 0.763, "600 K": 0.788}, "notes_on_the_results": {"cautions": ["In cell 5, some interpolated modes away from Γ are imaginary, and are left out."]}}, "minimum_thermal_conductivity": {"method": "Cahill and Pohl's formula, for comparison, with the speeds of sound from Voigt's averages of VASP's r²SCAN+rVV10 elastic constants. For those a learned potential proposed how the ions follow a strain.", "known_error": "For about 75 oxides and nitrides, the value at 300 K was a median 1.0 times the measured one, and 0.7 to 1.6 for eight in ten. Such cells' Young's moduli average about a fifth under the measured ones, so the speeds are probably a tenth low.", "longitudinal_and_transverse_speeds_km_per_s": [4.84, 2.74], "at_300_k_w_per_m_k": 0.86, "at_high_temperature_w_per_m_k": 0.95}, "thermodynamics": {"method": "Our harmonic sums over the same r²SCAN+rVV10 modes of our DFT code, at constant volume.", "known_error": "They weren't checked against measurements. They leave out anharmonicity, expansion, the glass transition and the configurational entropy.", "heat_capacity_j_per_g_k": {"100 K": 0.224, "150 K": 0.325, "200 K": 0.407, "250 K": 0.475, "300 K": 0.53, "400 K": 0.612, "500 K": 0.665, "600 K": 0.701}, "vibrational_entropy_at_300_k_j_per_k_and_mole_of_atoms": 17.9, "zero_point_energy_mev_per_atom": 88.8}, "vibrations": {"method": "Our sums over the same harmonic r²SCAN+rVV10 modes and Allen–Feldman diffusivities of our DFT code, with the cells pooled. A participation ratio is 1 where all atoms share a mode's energy equally.", "known_error": "They weren't checked against measurements. In four cells of various glasses, VASP's wavenumbers agreed within about 5 cm⁻¹ (root mean square). So small a cell describes the lowest band poorly, and overstates a localised mode's participation ratio.", "columns": ["per cent of the modes", "their mean diffusivity in mm²/s", "per cent of the conductivity at 300 K", "their mean participation ratio at Γ", "per cent of the infrared intensity at Γ, by the Born charges of every cell"], "by_wavenumber_per_cm": {"0 to 100": [10.9, 0.502, 22.9, 0.16, 1.1], "100 to 200": [14.2, 0.449, 25.8, 0.42, 3.1], "200 to 300": [12.4, 0.387, 18.0, 0.44, 2.5], "300 to 400": [12.3, 0.356, 14.6, 0.42, 6.2], "400 to 500": [10.7, 0.277, 8.6, 0.41, 9.5], "500 to 600": [6.1, 0.198, 3.0, 0.31, 4.0], "600 to 700": [6.5, 0.221, 2.8, 0.28, 7.8], "700 to 800": [6.1, 0.161, 1.6, 0.23, 7.3], "800 to 900": [3.4, 0.064, 0.3, 0.08, 10.0], "900 to 1000": [7.4, 0.142, 1.0, 0.15, 23.8], "1000 to 1100": [7.5, 0.206, 1.1, 0.17, 18.4], "1100 to 1200": [2.3, 0.223, 0.3, 0.1, 5.8], "1200 to 1300": [0.2, 0.025, 0.0, 0.02, 0.5]}}, "dielectric_response": {"method": "Perturbation theory in r²SCAN+rVV10 by our DFT code, on a shifted 2×2×2 mesh, with the ions' part from the harmonic modes at Γ. One soft mode can dominate that part in a cell, so these are medians over every cell.", "known_error": "These weren't themselves checked against measurements. In 356 oxide cells both constants were a median 2% above those of a method in VASP, whose static constant erred by about 25% against measured oxides. That one was 1.6 to 1.8 times too high for five of nine films with much La or Zr, and only 0.4 to 0.6 of the four highest measured constants, those of Nb₂O₅, SrTa₂O₆, LaLuO₃ and a bismuth borate.", "electronic_dielectric_constant": 2.61, "static_dielectric_constant": 8.1, "mean_born_charges_e": {"Al": 2.66, "Ba": 2.6, "O": -1.76, "Si": 3.09}}, "run_times": ["r²SCAN+rVV10 relaxation, perturbation theory with a field and Allen–Feldman sums in our DFT code, 6 runs (100 to 102 atoms): 412 to 544 s each on 16 vCPUs (AMD EPYC)."]}